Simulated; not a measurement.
{"formula": "CaAg2Se2", "space_group": "P-3m1", "property": "effective masses", "method": {"name": "r²SCAN without spin–orbit coupling or phonons, as the bare bands' conductivity masses, averaged over each edge's carriers at 300 K", "program": "The DFT code and BoltzTraP2 26.3.1", "known_error": "In our tests against HSE06 with spin–orbit coupling, r²SCAN's mean masses were 8% off for the electrons of 12 semiconductors and 13% off for the holes of nine, which were mostly too light."}, "notes": ["A carrier's mass is the harmonic mean over directions.", "The distance to the next band is the least at one k-point, among the states within 0.1 eV of the edge.", "Coordinates of k are in the reciprocal axes of the conventional cell.", "The remaining notes are on the crystal's structure and ground state.", "r²SCAN puts Cu's and Ag's filled d levels too high, so such a compound's gap is typically 0.6 to 1.1 eV too narrow, and can close."], "structure": {"cell": {"a": 4.332, "c": 7.12}, "sites": [["Ag", "2d", "1/3", "2/3", 0.3885], ["Ca", "1a", 0, 0, 0], ["Se", "2d", "1/3", "2/3", 0.7746]], "relaxed_in": "r²SCAN", "starting_structure": "a calculated one, made by putting other elements into a structure from the Materials Project or the Crystallography Open Database and relaxing it with the learned potential PET-OMat"}, "values": {"electron_mass_mₑ": 0.16, "electron_masses_by_direction_mₑ": {"in the ab plane": 0.17, "along c": 0.14}, "electron_density_of_states_mass_mₑ": 0.15, "effective_density_of_conduction_states_at_300_K_per_cm3": 1.5e+18, "conduction_bottom_at": "Γ", "distance_to_the_next_conduction_band_eV": 2.04, "hole_mass_mₑ": 0.75, "hole_masses_by_direction_mₑ": {"in the ab plane": 1.1, "along c": 0.48}, "hole_density_of_states_mass_mₑ": 2.9, "effective_density_of_valence_states_at_300_K_per_cm3": 1.2e+20, "valence_top_at": "near k = (0.08, 0.08, 0)", "distance_to_the_next_valence_band_eV": 0.0}, "ground_state": {"method": "r²SCAN", "program": "dft", "energy_above_hull_meV_per_atom": 14, "magnetic_order": "none"}, "notes_on_the_results": {"notes": ["The valence band comes within 0.02 eV of its top at Γ too."]}, "run_times": {"this_property": ["r²SCAN single point with band energies, 7 runs (5 atoms, 108 k-points): from 6 s (bands at 54 k-points) to 16 s (bands at 320 k-points) on 4 vCPUs (AMD EPYC), summing to 81 s.", "BoltzTraP2, band interpolation and Boltzmann transport (5 atoms, 4 bands, 695 irreducible k-points): 27 s on 4 vCPUs (AMD EPYC).", "Together these used 7.2 vCPU-minutes."]}}